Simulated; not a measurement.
{"formula": "CrAsTe", "space_group": "Pca2_1", "property": "phonon spectrum", "method": {"name": "harmonic phonons by finite displacements in r²SCAN", "program": "The DFT code for the forces and phonopy 4.13 for the interpolation, with our own scripts for the force constants and sums", "known_error": "In our tests of r²SCAN on magnetic insulators, mostly with a U, the highest optical frequency at Γ, without any longitudinal shift, was typically 1% from the measured one and at worst 35% (17 crystals), and the entropy, which lacks the spins' part, up to 22% too low (4)."}, "notes": ["The force constants are from frozen waves at 8 distinct wavevectors, on a superlattice that is at least 12 Å across.", "The LO–TO splitting is from Born charges and ε∞ found by perturbation theory with PBEsol+U, on the crystal as relaxed in PBEsol+U, with a U of 2.8 eV on Cr, so the longitudinal modes and the highest frequency are less sure than the rest.", "The sums over the modes are given whether or not the crystal survives to each temperature, and leave out anharmonicity, thermal expansion and the spins' part.", "An instability between the calculated wavevectors could be missed, as could a weak one to a uniform strain.", "The Debye temperature is that of a Debye spectrum with the same mean frequency, and can lie far from the usual one, which rests on the sound waves.", "The dispersion's lines are in the reciprocal axes of the conventional cell, and run from Γ up to the wave that doubles the primitive cell. A point with * is interpolated, which is least sure for the lowest branches, and can make a real mode imaginary. At ζ = 0 the longitudinal modes have their shift for that direction.", "Wavevectors q are in the reciprocal axes of the conventional cell.", "The values leave out spin–orbit coupling.", "The remaining notes are on the crystal's structure and ground state.", "r²SCAN can choose the wrong magnetic order, or give one to a crystal that really has none."], "caution": "The crystal's structure or ground state is in some doubt; see the notes after the results.", "values": {"has_imaginary_modes": false, "highest_frequency_cm-1": 257, "optical_frequencies_at_gamma_cm-1": [88, 88, 88, 94, 97, 98, 123, 125, 127, 143, 144, 145, 150, 151, 152, 152, 155, 208, 208, 216, 216, 218, 220, 220, 221, 237, 240, 241, 242, 245, 252, 256, 257], "frequencies_at_zone_boundary_cm-1": {"q = (1/2, 0, 0)": [63, 63, 66, 66, 102, 102, 108, 108, 112, 112, 119, 119, 126, 126, 137, 137, 148, 148, 154, 154, 210, 210, 215, 215, 225, 225, 232, 232, 238, 238, 246, 246, 249, 249, 253, 253], "q = (0, 1/2, 0)": [63, 63, 64, 68, 99, 102, 105, 111, 112, 114, 115, 117, 122, 132, 135, 138, 148, 149, 149, 158, 210, 210, 214, 217, 224, 228, 229, 231, 236, 241, 244, 246, 248, 250, 255, 256], "q = (0, 0, 1/2)": [64, 64, 65, 65, 104, 104, 106, 106, 112, 112, 118, 118, 129, 129, 136, 136, 147, 147, 153, 153, 211, 211, 214, 214, 226, 226, 230, 230, 243, 243, 244, 244, 248, 248, 252, 252], "q = (1/2, 1/2, 0)": [83, 83, 87, 87, 97, 97, 102, 102, 109, 109, 111, 111, 134, 134, 136, 136, 143, 143, 149, 149, 211, 211, 215, 215, 230, 230, 235, 235, 240, 240, 246, 246, 250, 250, 256, 256], "q = (0, 1/2, 1/2)": [84, 84, 87, 87, 99, 99, 99, 99, 110, 110, 112, 112, 134, 134, 137, 137, 143, 143, 147, 147, 212, 212, 213, 213, 232, 232, 236, 236, 241, 241, 246, 246, 248, 248, 255, 255], "q = (1/2, 0, 1/2)": [86, 86, 86, 86, 99, 99, 99, 99, 110, 110, 110, 110, 137, 137, 137, 137, 144, 144, 144, 144, 212, 212, 212, 212, 234, 234, 234, 234, 243, 243, 243, 243, 251, 251, 251, 251], "q = (1/2, 1/2, 1/2)": [91, 91, 91, 91, 98, 98, 98, 98, 107, 107, 107, 107, 136, 136, 136, 136, 147, 147, 147, 147, 212, 212, 212, 212, 237, 237, 237, 237, 244, 244, 244, 244, 252, 252, 252, 252]}, "dispersion_cm-1": {"(ζ, 0, 0)": {"ζ = 0": [0, 0, 0, 88, 88, 88, 94, 97, 98, 123, 125, 127, 143, 144, 145, 150, 151, 152, 152, 155, 208, 208, 215, 216, 218, 220, 220, 222, 237, 240, 241, 242, 245, 252, 256, 257], "ζ = 1/4*": [34, 35, 62, 83, 87, 95, 99, 100, 103, 117, 120, 122, 138, 140, 144, 145, 147, 150, 153, 155, 209, 209, 214, 216, 221, 223, 226, 227, 238, 239, 242, 244, 248, 251, 254, 256], "ζ = 1/2": [63, 63, 66, 66, 102, 102, 108, 108, 112, 112, 119, 119, 126, 126, 137, 137, 148, 148, 154, 154, 210, 210, 215, 215, 225, 225, 232, 232, 238, 238, 246, 246, 249, 249, 253, 253]}, "(0, ζ, 0)": {"ζ = 0": [0, 0, 0, 88, 88, 89, 94, 97, 98, 123, 125, 127, 143, 144, 145, 150, 151, 152, 152, 155, 208, 208, 216, 216, 218, 220, 221, 221, 237, 240, 241, 242, 245, 252, 256, 257], "ζ = 1/4*": [34, 35, 61, 83, 88, 94, 96, 101, 104, 119, 120, 122, 136, 142, 144, 147, 147, 150, 150, 157, 209, 209, 214, 217, 222, 224, 225, 225, 236, 240, 243, 244, 247, 251, 255, 257], "ζ = 1/2": [63, 63, 64, 68, 99, 102, 105, 111, 112, 114, 115, 117, 122, 132, 135, 138, 148, 149, 149, 158, 210, 210, 214, 217, 224, 228, 229, 231, 236, 241, 244, 246, 248, 250, 255, 256]}, "(0, 0, ζ)": {"ζ = 0": [0, 0, 0, 88, 88, 89, 94, 97, 98, 124, 125, 127, 143, 144, 145, 150, 151, 152, 153, 155, 208, 208, 215, 216, 218, 220, 220, 221, 237, 241, 241, 242, 245, 252, 256, 257], "ζ = 1/4*": [35, 35, 63, 84, 86, 94, 99, 100, 105, 118, 120, 120, 140, 143, 144, 144, 147, 149, 151, 154, 209, 210, 212, 215, 222, 224, 225, 228, 238, 241, 243, 244, 246, 251, 255, 255], "ζ = 1/2": [64, 64, 65, 65, 104, 104, 106, 106, 112, 112, 118, 118, 129, 129, 136, 136, 147, 147, 153, 153, 211, 211, 214, 214, 226, 226, 230, 230, 243, 243, 244, 244, 248, 248, 252, 252]}}, "density_of_states": {"bin_width_cm-1": 20, "percent_of_modes": [0, 0, 2, 4, 12, 15, 9, 14, 0, 0, 11, 13, 20]}, "mean_frequency_cm-1": 167, "mean_frequency_by_element_cm-1": {"Cr": 213, "As": 164, "Te": 126}, "debye_temperature_of_the_mean_frequency_K": 321, "widest_gap_cm-1": 50, "branch_groups": [{"branches": 20, "range_cm-1": [0, 158], "kinetic_energy_percent": {"Te": 51, "As": 37, "Cr": 12}}, {"branches": 16, "range_cm-1": [208, 257], "kinetic_energy_percent": {"Cr": 59, "As": 29, "Te": 12}}], "zero_point_energy_meV_per_atom": 31.1, "vibrational_free_energy_meV_per_atom": {"50 K": 31, "100 K": 27, "200 K": 9, "298 K": -21, "600 K": -154, "1000 K": -389}, "vibrational_entropy_J_per_K_mol_atoms": {"50 K": 3.0, "100 K": 10.8, "200 K": 24.1, "298 K": 33.2, "600 K": 50.0, "1000 K": 62.7}, "isochoric_heat_capacity_J_per_K_mol_atoms": {"50 K": 6.9, "100 K": 15.7, "200 K": 21.9, "298 K": 23.5, "600 K": 24.6, "1000 K": 24.8}, "isochoric_specific_heat_at_298_K_J_per_g_K": 0.277, "mean_on_site_force_constant_N_per_m": {"Cr": 148, "As": 133, "Te": 135}, "rms_displacement_along_one_axis_at_298_K_Å": {"Cr": 0.075, "As": 0.079, "Te": 0.075}, "rms_displacement_along_one_axis_at_0_K_Å": {"Cr": 0.042, "As": 0.04, "Te": 0.035}, "rms_displacement_by_axis_at_298_K_Å": {"Cr": {"a": 0.075, "b": 0.076, "c": 0.075}, "As": {"a": 0.079, "b": 0.078, "c": 0.078}, "Te": {"a": 0.075, "b": 0.077, "c": 0.075}}}, "structure": {"cell": {"a": 6.395, "b": 6.403, "c": 6.397}, "sites": [["Cr", "4a", 0.0135, 0.2297, 0], ["As", "4a", 0.122, 0.1236, 0.3723], ["Te", "4a", 0.1136, 0.6401, 0.1087]], "relaxed_in": "r²SCAN", "starting_structure": "a calculated one from the Alexandria database"}, "ground_state": {"method": "r²SCAN", "program": "dft", "energy_above_hull_meV_per_atom": 6, "magnetic_order": "ferromagnetic"}, "notes_on_the_results": {"notes": ["The optical frequencies at Γ are without the shift of the longitudinal modes, which takes none above the highest.", "The zone's boundary is listed only where a wave doubles the cell. The softest mode there has 57% of its kinetic energy on Te, 27% on As and 16% on Cr, and moves the atoms mostly along b. Te moves furthest.", "The forces are those of its calculated ferromagnetic order at 0 K.", "The remaining notes are on the crystal's structure and ground state.", "Without a U, the gap in r²SCAN of a compound with moments on an open d shell can be several times too narrow."]}, "run_times": {"this_property": ["r²SCAN single point, 82 runs (spin-polarised): from 52 s (12 atoms, 256 k-points) to 6.1 min (24 atoms, 128 k-points) on 16 vCPUs, summing to 3.7 h.", "PBEsol+U single point, 14 runs (12 atoms, spin-polarised): from 6 s (3×3×3 k-mesh, light settings) to 48 s (6×6×6 k-mesh) on 4 vCPUs (Intel Xeon), summing to 4.4 min.", "PBEsol+U search for the lowest filling of the orbitals, 2 runs (12 atoms, 3×3×3 k-mesh, spin-polarised, light settings): 13 to 31 s each on 4 vCPUs (Intel Xeon).", "PBEsol+U relaxation (12 atoms, 96 k-points, spin-polarised, 6 steps): 21 s on 16 vCPUs (Intel Xeon).", "PBEsol+U single point with band energies, 3 runs (12 atoms, 150 k-points, spin-polarised): from 24 s (bands at 45 k-points) to 31 s (bands at 74 k-points) on 16 vCPUs, summing to 84 s.", "PBEsol+U single point with band energies, 3 runs (12 atoms, 150 k-points, bands at 10 k-points, spin-polarised): 52 to 54 s each on 4 vCPUs (Intel Xeon), summing to 2.7 min.", "PBEsol+U DFPT permittivity and Born charges with their ground state (12 atoms, 150 k-points, 8×8×8 k-mesh for the density and further k-points of its own for the field's response, spin-polarised): 2.9 min on 32 vCPUs (Intel Xeon).", "phonopy, phonon spectrum and thermal properties from given force constants (12 atoms): 3 s on 4 vCPUs (AMD EPYC).", "phonopy, phonon density of states from given force constants (12 atoms): 2 s on 4 vCPUs (AMD EPYC).", "phonopy, phonon dispersion from given force constants (12 atoms): 2 s on 4 vCPUs (AMD EPYC).", "Together these used 62 vCPU-hours."]}}